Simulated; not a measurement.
{"formula": "PtF4", "space_group": "Fdd2", "property": "point defect", "of": {"defect": "S on F's site", "site": ["F", "16b", 0.1199, 0.0878, 0.2601]}, "method": {"name": "HSE06 supercell at one k-point, with the atoms held where r²SCAN left them after a search in PBEsol, and corrected for its size, with a higher spin's energy counted from its closed shell's by a second code", "program": "VASP 6.6.1, with our DFT code for the band gap and the permittivities, our DFT code for the energy of a higher spin against its closed shell, and pydefect 0.10.1 for the correction", "known_error": "Only two deep acceptors' levels were checked, which were 0.06 and 0.13 eV deeper than measured. None of those checks against measurement had a state whose energy was counted from its closed shell's by a second code, as one is here."}, "notes": ["The remaining notes are on the crystal's structure and ground state.", "In our tests on compounds of Rh, Ir, Pd, Pt or Au with oxygen or a halogen, the gap in r²SCAN was typically 30 to 50% narrower than HSE06's, which may itself be too wide.", "With spin–orbit coupling a gap in r²SCAN is usually too narrow, so it needn't be nearer the real one than the gap without."], "caution": "Some of these results are doubtful; see the notes after them.", "structure": {"cell": {"a": 9.289, "b": 9.564, "c": 5.739}, "sites": [["Pt", "8a", 0, 0, 0], ["F", "16b", 0.1181, 0.0858, 0.7768], ["F", "16b", 0.1199, 0.0878, 0.2601]], "relaxed_in": "r²SCAN", "starting_structure": "a measured one from the Crystallography Open Database"}, "values": {"host_band_gap_eV": 3.43, "stable_charges": [1, 0, -1], "transition_levels": [{"charges": "+1/0", "above_valence_band_eV": 0.44, "below_conduction_band_eV": 2.99}, {"charges": "0/-1", "above_valence_band_eV": 3.05, "below_conduction_band_eV": 0.38}]}, "ground_state": {"method": "r²SCAN", "program": "our DFT code", "energy_above_hull_meV_per_atom": 0, "magnetic_order": "none"}, "notes_on_the_results": {"notes": ["Charges from +1 to −1 were calculated, in a supercell of 60 atoms whose images lie 9.6 Å apart. There, at one mean-value k-point, away from Γ, VASP relaxed ten defect structures with PBEsol, and then, with r²SCAN, the best at each charge that the defect held. A relaxation stops, often at its first step in the second functional, once it is predicted to gain under 4 meV more in the first or 8 meV in the second, and that gain is counted. One that runs out of steps may have up to 50 meV left. The size correction (after Kumagai and Oba) uses a static permittivity of 3.4 to 5.0 by axis. Of two sites it is on the one that is lowest at a charge of −1, by 1.77 eV in PBEsol. Its other charges were started only there, and on another site its levels may differ.", "VASP then ran HSE06 on three of the defect's structures and on the perfect cell, with the atoms held. Those are the states that were stable in r²SCAN or might become so, and the hybrid hasn't tested any other charge. The valence-band top is the perfect cell's highest level, moved by r²SCAN's step from its k-point to the true top, and the gap of 3.4 eV is HSE06's by our DFT code. These values leave out spin–orbit coupling, which narrows the ground state's gap by 0.13 eV.", "As the Fermi level rises through the gap, the defect's charge goes from +1 to 0, then −1. (+1/0) lies 0.44 eV above the valence-band top and 2.99 eV below the conduction-band bottom. (0/−1) lies 3.05 eV above the valence-band top and 0.38 eV below the conduction-band bottom.", "At a charge of −1, with two unpaired electrons and 74% of the atoms' spin on one Pt and one S, it has 2 Pt at 2.16 to 2.20 Å and 1 F at 2.60 Å, where F had 2 Pt at 1.97 to 2.04 Å, and lies 0.3 Å off the site. At a charge of 0, with one unpaired electron and 73% of the atoms' spin on one S, it has 2 Pt at 2.19 to 2.23 Å and 2 F at 2.61 to 2.63 Å, where F had 2 Pt at 1.97 to 2.04 Å, and lies 0.4 Å off the site. At a charge of +1, it has 2 Pt at 2.16 to 2.19 Å and 3 F at 2.53 to 2.63 Å, where F had 2 Pt at 1.97 to 2.04 Å, and lies 0.4 Å off the site.", "Where a closed shell's last filled and first empty orbitals lay close in energy and were at least partly localised, our DFT code relaxed it in r²SCAN both without spin and as a triplet. For the charge of +1, where they lay 0.29 eV apart, the triplet puts a hole into the valence band, and so isn't counted as a state of the defect; its total energy is 0.25 eV higher than the closed shell's. For the charge of −1, where they lay 0.39 eV apart, the triplet was then relaxed in VASP too, and there it lies 1.13 eV lower than the closed shell once the spread carriers have moved with the band edges (0.01 eV lower before), and so takes its place. Our DFT code then ran HSE06 on both spins, each held at its own structure in r²SCAN. The higher spin's energy is VASP's for the closed shell plus our DFT code's difference, and its atoms' spins are our DFT code's, by Hirshfeld's partition. In HSE06 the triplet at +1 is 0.33 eV higher than the closed shell. At the closed shell's structure instead, the triplet lies 0.52 eV higher than the closed shell. In HSE06 the triplet at −1 is 0.23 eV lower than the closed shell, and takes its place. No state with opposed spins and no net moment was sought.", "At a charge of −1, HSE06 leaves a force of 0.7 eV/Å, net of any in the perfect cell, on an atom, so that state might gain up to some tenths of an eV by relaxing.", "Each charge's spin was chosen at a k-point that splits degenerate levels, and in PBEsol unless another came close there or a triplet was run as above, so a higher one may be the true one. Only the nearest neighbours are listed, so longer bonds may be left out.", "In the study in r²SCAN, the last electron at a charge of −1 is bound hardly more deeply, if at all, than one that traps itself in the perfect crystal, which gains 0.37 eV with its self-interaction avoided. So it may belong or pass to the host, and that charge may not be stable. In such a compound of Pt, HSE06's gap may be too wide as well as too narrow, and the levels' depths err with it."]}, "run_times": {"this_property": ["Our DFT code, r²SCAN single point (10 atoms, 72 k-points): 7 s on 4 vCPUs (AMD EPYC).", "Our DFT code, HSE06 single point with band energies (10 atoms, 105 k-points, bands at 3 k-points): 53 s on 16 vCPUs (AMD EPYC).", "Our DFT code, r²SCAN single point with band energies (10 atoms, 189 k-points, bands at 4 k-points): 26 s on 4 vCPUs (Intel Xeon).", "Our DFT code, r²SCAN DFPT Γ-point phonons, permittivity and Born charges with their ground state (10 atoms, 5×5×5 k-mesh, further k-points of its own for the field's response): 24 s on 16 vCPUs (AMD EPYC).", "pydefect, finite-size charge corrections, 17 runs: 2 to 3 s each on 4 vCPUs, summing to 43 s.", "Our DFT code, r²SCAN relaxation of a supercell's atoms, to compare its spins, 4 runs (60 atoms, 1 k-point): from 2.9 min (5 steps) to 8.8 min (spin-polarised, 7 steps) on 4 vCPUs (Intel Xeon), summing to 22 min.", "Our DFT code, HSE06 single point of a supercell, to compare its spins, 5 runs (60 atoms, 1 k-point): from 1.7 min to 9.0 min (spin-polarised) on 4 vCPUs (Intel Xeon), summing to 22 min.", "Its runs, timed or not, include those on the perfect crystal, and the semilocal search for the defect's structures."]}}